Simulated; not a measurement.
{"material": "YGe on GaN(000-1)", "family": "contacts to nitride semiconductors", "design": {"semiconductor": "GaN", "face": "(000-1)", "contact": "YGe"}, "name": "YGe on GaN(000-1)", "semiconductor": "GaN", "semiconductor_face": "(000-1)", "contact": "YGe", "contact_structure": "CrB type", "contact_space_group": "Cmcm", "spin": "none, so any magnetic order is left out", "terminating_element": null, "segregated_element": null, "method": "Periodic cells of alternating semiconductor and contact, each with two interfaces and its own orientation of the contact, which takes the strain. The learned potential PET-MAD chose each cell's endings and arrangement. Our DFT code then relaxed all but the semiconductor's middle in r²SCAN (PAW, 480 eV). A barrier joins r²SCAN's Fermi level to the bulk's HSE06 band edges through the electrostatic potential in that middle, with spin–orbit coupling in the valence edge. It is the named face's, and the interface energy is the mean of that face's and the opposite one's. The interface energy is against the bulk semiconductor and the strained contact, whose strain energy is the learned potential's, at the chemical potentials given, which are in the middle of any range that is left free, and against the pure element for any added atoms. That with no reservoir has each cell at the potentials that favour it least, of those that the two crystals allow. A relaxation has settled once its forces are under 0.12 eV/Å and the next step promises under 0.03 eV, or once they are under 0.35 eV/Å and two steps have gained under 0.03 eV.", "check_against_measurements": {"summary": "This method failed its comparison with measurements on such contacts. Against published electron barriers of 13 contacts on GaN and AlN, it was 1.16 eV off (root mean square), though studies of n-type and p-type layers differ by more than that among themselves. Within one study, the difference between two contacts was 1.00 eV off, which is worse than the 0.42 eV of predicting none. AlGaN₂, BN, most compounds and interface energies are unchecked. That comparison came before the search was made to favour stoichiometric faces, and a rerun of most of its cases was still worse than predicting none. The calculated gaps of GaN and AlN are 3.15 and 5.61 eV, against a measured 3.43 (Liu et al., MRS Proceedings) and 6.02 (Physical Review B 82, 075208, 2010). So these values are this method's, and aren't known to be a real contact's.", "properties": {}}, "notes": ["on this polar face the barrier is rough, as the potential's slope in the semiconductor's middle is followed in a straight line to the face", "every interface is clean and at 0 K; the search lets the outer 3 to 4 Å of each crystal mix, which for a reactive metal can take up most or all of the contact, as that may be only 11 Å thick", "the search is short and can miss the lowest arrangement, and the barriers have no image lowering or band bending", "the k-mesh is shifted to leave out the zone's centre, so states at a band's very edge aren't sampled; a negative barrier means that the Fermi level lies in the band, and its size is rough", "VASP supplied the band edges' small steps from the k-mesh to the true extrema, and the spin–orbit shift", "in choosing the cells, any more or less N than a stoichiometric face has was priced at whichever end of the semiconductor's range of chemical potentials favours it least", "the search could add or remove outer atoms, so the element that meets the contact needn't be the one that usually ends this face"], "caution": "Some of these results are doubtful; see the notes after them.", "electron_barrier_eV": 0.43, "hole_barrier_eV": 2.72, "hse06_band_gap_eV": 3.15, "interface_energy_J_per_m2": 1.43, "interface_energy_with_no_reservoir_J_per_m2": 1.98, "values_are": "means over the cells", "cells_without_a_result": 0, "barrier_standard_error_eV": 0.18, "barrier_standard_error_is": "from these cells' scatter", "chemical_potentials_against_the_elements_eV": {"Ga": -0.65, "N": -0.65, "Y": -1.0, "Ge": -1.0}, "cells": [{"contact_face": "(001)", "contact_strains_percent": [3.0, -0.8], "area_angstrom2": 70.4, "formula": "Ga72Ge19N73Y22", "electron_barrier_eV": 0.63, "hole_barrier_eV": 2.53, "interface_energy_J_per_m2": 1.58, "rough_electron_barrier_at_the_opposite_face_eV": 1.27, "depth_of_the_deepest_atom_whose_bonding_differs_from_the_bulks_angstrom": 5.5, "k_mesh": [4, 4, 1], "largest_force_eV_per_angstrom": 0.091, "relaxation_settled": true, "thickest_mixed_layer_angstrom": 1.3, "contact_atoms": 41, "contact_atoms_over_3.6_angstrom_from_the_semiconductors": 26, "structure_from_the_learned_potential": {"lattice_angstrom": [[6.377, 5.523, 0.0], [-6.377, 5.523, 0.0], [4.389, 1.115, 38.47]], "species": ["Y", "Y", "Y", "Ge", "Ge", "Ge", "Ge", "Ge", "Y", "Y", "Ge", "Y", "Ga", "Ga", "N", "N", "N", "N", "Ga", "Ga", "Ga", "N", "Ga", "Ga", "N", "N", "Ga", "N", "Ga", "N", "Ga", "Ga", "N", "N", "Ga", "N", "Ga", "Ga", "N", "N", "Ga", "Ga", "N", "N", "Ga", "Ga", "Ga", "Ga", "Ga", "Ga", "Ga", "Ga", "N", "N", "N", "N", "N", "N", "N", "N", "Ga", "Ga", "Ga", "Ga", "Ga", "Ga", "Ga", "Ga", "N", "N", "N", "N", "N", "N", "N", "N", "Ga", "Ga", "Ga", "Ga", "Ga", "Ga", "Ga", "Ga", "N", "N", "N", "N", "N", "N", "N", "N", "Ga", "Ga", "Ga", "Ga", "Ga", "Ga", "Ga", "Ga", "N", "N", "N", "N", "N", "N", "N", "N", "Ga", "Ga", "Ga", "Ga", "Ga", "Ga", "Ga", "Ga", "N", "N", "N", "N", "N", "N", "N", "N", "Ga", "Ga", "Ga", "Ga", "Ga", "Ga", "Ga", "Ga", "N", "N", "N", "N", "N", "N", "N", "N", "Ga", "Ga", "Ga", "Ga", "Ga", "Ga", "Ga", "Ga", "N", "N", "N", "N", "N", "N", "N", "N", "Y", "Y", "Y", "Y", "Ge", "N", "Ge", "Ge", "Y", "Ge", "Y", "Y", "Y", "Y", "Y", "Ge", "Ge", "Ge", "Ge", "Ge", "Ge", "Y", "Y", "Y", "Y", "Y", "Y", "Ge", "Ge", "Ge"], "cartesian_positions_angstrom": [[-3.632, 3.603, -15.639], [0.672, 3.621, -15.571], [-1.506, 9.136, -15.577], [-1.557, 1.15, -15.534], [0.706, 6.646, -15.51], [-3.612, 6.709, -15.505], [0.639, 8.448, -13.705], [-1.496, 2.935, -13.717], [-5.75, 6.062, -13.611], [-1.476, 6.046, -13.596], [2.77, 2.865, -13.47], [2.748, 6.078, -13.272], [1.146, 7.851, -11.279], [-1.954, 2.342, -11.304], [-2.001, 5.929, -11.41], [-5.274, 5.926, -11.419], [4.233, 5.885, -11.345], [1.248, 5.875, -11.357], [1.263, 2.36, -11.201], [-2.072, 7.884, -11.195], [-3.642, 5.126, -10.702], [-3.587, 3.118, -10.539], [5.878, 5.111, -10.667], [-0.4, 5.131, -10.632], [-0.358, 3.106, -10.474], [-0.436, 8.632, -10.468], [2.728, 5.109, -10.379], [2.79, 3.123, -10.265], [-3.594, 3.318, -8.532], [-3.714, 5.288, -8.768], [-0.326, 3.31, -8.474], [-0.387, 8.797, -8.467], [5.869, 5.281, -8.732], [-0.508, 5.276, -8.719], [2.848, 3.245, -8.295], [2.725, 5.288, -8.339], [-2.136, 5.958, -7.794], [-5.278, 5.975, -7.797], [1.25, 8.068, -7.628], [-1.943, 2.544, -7.653], [4.364, 6.207, -8.112], [0.974, 6.048, -7.717], [-1.902, 8.015, -7.563], [1.232, 2.513, -7.57], [-3.083, 5.53, -5.536], [-1.632, 8.241, -5.587], [-1.678, 2.751, -5.609], [0.041, 5.52, -5.536], [1.528, 8.297, -5.612], [0.164, -0.035, -5.578], [1.482, 2.712, -5.582], [3.206, 5.502, -5.214], [-4.692, 6.463, -4.817], [3.124, 3.649, -4.962], [-3.241, 3.661, -4.931], [-1.513, 6.471, -4.807], [-0.05, 9.185, -4.916], [4.84, 6.414, -4.968], [-0.077, 3.652, -4.917], [1.657, 6.483, -4.841], [-4.783, 6.443, -2.917], [3.188, 3.682, -2.917], [-3.188, 3.682, -2.917], [-1.594, 6.443, -2.917], [0.0, 9.204, -2.917], [4.783, 6.443, -2.917], [0.0, 3.682, -2.917], [1.594, 6.443, -2.917], [-3.188, 5.522, -2.277], [-1.594, 8.284, -2.277], [-1.594, 2.761, -2.277], [0.0, 5.522, -2.277], [1.594, 8.284, -2.277], [0.0, 0.0, -2.277], [1.594, 2.761, -2.277], [3.188, 5.522, -2.277], [-3.188, 5.522, -0.32], [-1.594, 8.284, -0.32], [-1.594, 2.761, -0.32], [0.0, 5.522, -0.32], [1.594, 8.284, -0.32], [0.0, 0.0, -0.32], [1.594, 2.761, -0.32], [3.188, 5.522, -0.32], [-4.783, 6.443, 0.32], [3.188, 3.682, 0.32], [-3.188, 3.682, 0.32], [-1.594, 6.443, 0.32], [0.0, 9.204, 0.32], [4.783, 6.443, 0.32], [0.0, 3.682, 0.32], [1.594, 6.443, 0.32], [-4.783, 6.443, 2.277], [3.188, 3.682, 2.277], [-3.188, 3.682, 2.277], [-1.594, 6.443, 2.277], [0.0, 9.204, 2.277], [4.783, 6.443, 2.277], [0.0, 3.682, 2.277], [1.594, 6.443, 2.277], [-3.188, 5.522, 2.917], [-1.594, 8.284, 2.917], [-1.594, 2.761, 2.917], [0.0, 5.522, 2.917], [1.594, 8.284, 2.917], [0.0, 0.0, 2.917], [1.594, 2.761, 2.917], [3.188, 5.522, 2.917], [-3.19, 5.529, 4.862], [-1.591, 8.283, 4.864], [-1.593, 2.769, 4.86], [0.003, 5.526, 4.863], [1.596, 8.29, 4.864], [0.004, 0.001, 4.865], [1.59, 2.759, 4.862], [3.188, 5.526, 4.858], [-4.782, 6.445, 5.529], [3.184, 3.683, 5.497], [-3.186, 3.69, 5.515], [-1.594, 6.438, 5.514], [0.0, 9.204, 5.514], [4.782, 6.449, 5.501], [-0.0, 3.685, 5.517], [1.597, 6.448, 5.513], [3.173, 3.674, 7.426], [4.788, 6.448, 7.432], [-3.182, 3.699, 7.452], [1.608, 6.461, 7.45], [-1.597, 6.426, 7.452], [0.003, 3.694, 7.456], [-0.001, 9.207, 7.458], [-4.793, 6.45, 7.479], [-1.617, 8.27, 8.066], [3.201, 5.512, 8.084], [6.356, 5.526, 8.1], [-1.596, 2.764, 8.112], [0.018, 5.536, 8.111], [1.616, 8.302, 8.106], [1.586, 2.779, 8.122], [-3.191, 5.525, 8.148], [-1.628, 8.229, 9.975], [3.232, 5.48, 9.996], [-1.571, 2.726, 10.026], [0.108, 5.584, 10.036], [1.626, 8.342, 10.038], [6.321, 5.48, 10.04], [1.548, 2.789, 10.068], [-3.264, 5.583, 10.086], [-0.031, 9.157, 10.601], [-4.861, 6.461, 10.68], [1.681, 6.499, 10.718], [3.181, 3.65, 10.733], [-0.043, 3.721, 10.801], [-1.544, 6.434, 10.796], [4.77, 6.459, 10.835], [-3.13, 3.694, 10.899], [-1.541, 4.695, 12.248], [3.047, 6.911, 12.493], [-0.438, 8.415, 12.673], [0.57, 1.334, 12.699], [3.021, 3.798, 12.769], [0.263, 10.371, 13.615], [-3.159, 7.17, 14.225], [-1.413, 2.573, 14.643], [-4.221, 4.426, 14.692], [1.087, 7.158, 14.694], [1.052, 4.417, 14.886], [4.975, 4.94, 15.027], [0.827, 1.716, 16.88], [-1.264, 7.233, 16.654], [2.882, 7.243, 16.928], [0.683, 9.771, 17.066], [-1.388, 4.136, 16.768], [2.928, 4.126, 16.999], [0.751, 7.824, 18.912], [-1.331, 2.341, 18.85], [-3.419, 7.809, 18.838], [0.773, 4.772, 18.874], [4.996, 4.788, 18.942], [-3.469, 4.784, 18.858], [0.78, 1.718, 20.862], [-1.361, 7.238, 20.893], [2.921, 7.26, 20.898], [0.786, 9.734, 20.887], [-1.364, 4.234, 20.827], [2.894, 4.2, 20.905]]}, "structure_relaxed_in_r2scan": {"lattice_angstrom": [[6.377, 5.523, 0.0], [-6.377, 5.523, 0.0], [4.381, 1.21, 38.519]], "species": ["Y", "Y", "Y", "Ge", "Ge", "Ge", "Ge", "Ge", "Y", "Y", "Ge", "Y", "Ga", "Ga", "N", "N", "N", "N", "Ga", "Ga", "Ga", "N", "Ga", "Ga", "N", "N", "Ga", "N", "Ga", "N", "Ga", "Ga", "N", "N", "Ga", "N", "Ga", "Ga", "N", "N", "Ga", "Ga", "N", "N", "Ga", "Ga", "Ga", "Ga", "Ga", "Ga", "Ga", "Ga", "N", "N", "N", "N", "N", "N", "N", "N", "Ga", "Ga", "Ga", "Ga", "Ga", "Ga", "Ga", "Ga", "N", "N", "N", "N", "N", "N", "N", "N", "Ga", "Ga", "Ga", "Ga", "Ga", "Ga", "Ga", "Ga", "N", "N", "N", "N", "N", "N", "N", "N", "Ga", "Ga", "Ga", "Ga", "Ga", "Ga", "Ga", "Ga", "N", "N", "N", "N", "N", "N", "N", "N", "Ga", "Ga", "Ga", "Ga", "Ga", "Ga", "Ga", "Ga", "N", "N", "N", "N", "N", "N", "N", "N", "Ga", "Ga", "Ga", "Ga", "Ga", "Ga", "Ga", "Ga", "N", "N", "N", "N", "N", "N", "N", "N", "Ga", "Ga", "Ga", "Ga", "Ga", "Ga", "Ga", "Ga", "N", "N", "N", "N", "N", "N", "N", "N", "Y", "Y", "Y", "Y", "Ge", "N", "Ge", "Ge", "Y", "Ge", "Y", "Y", "Y", "Y", "Y", "Ge", "Ge", "Ge", "Ge", "Ge", "Ge", "Y", "Y", "Y", "Y", "Y", "Y", "Ge", "Ge", "Ge"], "cartesian_positions_angstrom": [[-3.637, 3.617, -15.673], [0.643, 3.661, -15.589], [-1.523, 9.177, -15.602], [-1.556, 1.165, -15.518], [0.701, 6.679, -15.519], [-3.621, 6.783, -15.535], [0.616, 8.464, -13.717], [-1.528, 2.943, -13.712], [-5.726, 6.055, -13.609], [-1.528, 6.037, -13.603], [2.74, 2.885, -13.472], [2.739, 6.062, -13.245], [1.123, 7.859, -11.29], [-1.965, 2.348, -11.31], [-2.021, 5.934, -11.418], [-5.309, 5.931, -11.422], [4.196, 5.89, -11.327], [1.228, 5.882, -11.335], [1.245, 2.359, -11.181], [-2.097, 7.88, -11.174], [-3.67, 5.135, -10.713], [-3.604, 3.13, -10.552], [5.846, 5.112, -10.677], [-0.427, 5.138, -10.628], [-0.373, 3.117, -10.466], [-0.456, 8.635, -10.469], [2.7, 5.122, -10.359], [2.771, 3.133, -10.25], [-3.614, 3.342, -8.538], [-3.749, 5.309, -8.784], [-0.343, 3.337, -8.467], [-0.401, 8.819, -8.468], [5.844, 5.298, -8.751], [-0.546, 5.295, -8.719], [2.833, 3.257, -8.285], [2.71, 5.3, -8.324], [-2.178, 5.966, -7.797], [-5.317, 5.99, -7.811], [1.236, 8.083, -7.631], [-1.965, 2.56, -7.651], [4.349, 6.232, -8.133], [0.945, 6.056, -7.71], [-1.913, 8.04, -7.558], [1.213, 2.525, -7.564], [-3.07, 5.533, -5.554], [-1.635, 8.234, -5.583], [-1.688, 2.758, -5.608], [0.052, 5.523, -5.541], [1.521, 8.298, -5.614], [0.171, -0.035, -5.592], [1.472, 2.706, -5.58], [3.2, 5.504, -5.215], [-4.684, 6.465, -4.804], [3.124, 3.65, -4.94], [-3.245, 3.662, -4.907], [-1.503, 6.471, -4.792], [-0.052, 9.187, -4.896], [4.836, 6.419, -4.953], [-0.078, 3.652, -4.895], [1.664, 6.495, -4.817], [-4.783, 6.443, -2.917], [3.188, 3.682, -2.917], [-3.188, 3.682, -2.917], [-1.594, 6.443, -2.917], [0.0, 9.204, -2.917], [4.783, 6.443, -2.917], [0.0, 3.682, -2.917], [1.594, 6.443, -2.917], [-3.188, 5.522, -2.277], [-1.594, 8.284, -2.277], [-1.594, 2.761, -2.277], [0.0, 5.522, -2.277], [1.594, 8.284, -2.277], [0.0, 0.0, -2.277], [1.594, 2.761, -2.277], [3.188, 5.522, -2.277], [-3.188, 5.522, -0.32], [-1.594, 8.284, -0.32], [-1.594, 2.761, -0.32], [0.0, 5.522, -0.32], [1.594, 8.284, -0.32], [0.0, 0.0, -0.32], [1.594, 2.761, -0.32], [3.188, 5.522, -0.32], [-4.783, 6.443, 0.32], [3.188, 3.682, 0.32], [-3.188, 3.682, 0.32], [-1.594, 6.443, 0.32], [0.0, 9.204, 0.32], [4.783, 6.443, 0.32], [0.0, 3.682, 0.32], [1.594, 6.443, 0.32], [-4.783, 6.443, 2.277], [3.188, 3.682, 2.277], [-3.188, 3.682, 2.277], [-1.594, 6.443, 2.277], [0.0, 9.204, 2.277], [4.783, 6.443, 2.277], [0.0, 3.682, 2.277], [1.594, 6.443, 2.277], [-3.188, 5.522, 2.917], [-1.594, 8.284, 2.917], [-1.594, 2.761, 2.917], [0.0, 5.522, 2.917], [1.594, 8.284, 2.917], [0.0, 0.0, 2.917], [1.594, 2.761, 2.917], [3.188, 5.522, 2.917], [-3.19, 5.523, 4.868], [-1.591, 8.277, 4.869], [-1.593, 2.763, 4.865], [0.004, 5.52, 4.868], [1.596, 8.284, 4.869], [0.005, -0.005, 4.871], [1.591, 2.753, 4.867], [3.19, 5.52, 4.863], [-4.78, 6.44, 5.525], [3.186, 3.677, 5.493], [-3.185, 3.684, 5.507], [-1.593, 6.433, 5.511], [0.001, 9.198, 5.513], [4.784, 6.443, 5.496], [0.001, 3.68, 5.51], [1.6, 6.442, 5.508], [3.177, 3.663, 7.433], [4.792, 6.438, 7.439], [-3.181, 3.689, 7.457], [1.613, 6.451, 7.46], [-1.594, 6.417, 7.462], [0.004, 3.683, 7.461], [0.003, 9.196, 7.471], [-4.79, 6.439, 7.49], [-1.613, 8.261, 8.063], [3.207, 5.501, 8.075], [6.36, 5.515, 8.093], [-1.594, 2.755, 8.092], [0.022, 5.526, 8.096], [1.619, 8.292, 8.096], [1.588, 2.769, 8.109], [-3.188, 5.515, 8.137], [-1.623, 8.21, 9.989], [3.241, 5.47, 10.004], [-1.578, 2.723, 10.037], [0.109, 5.559, 10.042], [1.638, 8.323, 10.057], [6.326, 5.476, 10.059], [1.545, 2.778, 10.076], [-3.249, 5.556, 10.104], [-0.022, 9.143, 10.59], [-4.852, 6.45, 10.666], [1.694, 6.474, 10.688], [3.183, 3.636, 10.725], [-0.046, 3.704, 10.77], [-1.539, 6.413, 10.762], [4.772, 6.445, 10.801], [-3.121, 3.68, 10.873], [-1.51, 4.722, 12.311], [3.022, 6.871, 12.526], [-0.47, 8.505, 12.698], [0.652, 1.332, 12.744], [2.976, 3.758, 12.774], [0.256, 10.392, 13.649], [-3.094, 7.117, 14.18], [-1.417, 2.62, 14.636], [-4.213, 4.393, 14.742], [1.062, 7.066, 14.606], [1.072, 4.342, 14.939], [4.977, 5.001, 15.094], [0.795, 1.686, 16.942], [-1.294, 7.223, 16.656], [2.839, 7.21, 16.943], [0.649, 9.699, 17.072], [-1.418, 4.073, 16.792], [2.932, 4.094, 17.027], [0.71, 7.799, 18.882], [-1.365, 2.324, 18.874], [-3.419, 7.773, 18.812], [0.766, 4.789, 18.872], [4.98, 4.802, 18.974], [-3.519, 4.791, 18.878], [0.786, 1.848, 20.891], [-1.387, 7.37, 20.906], [2.869, 7.392, 20.916], [0.753, 9.943, 20.953], [-1.394, 4.356, 20.83], [2.872, 4.431, 20.941]]}}, {"contact_face": "(111)", "contact_strains_percent": [0.6, -5.5], "area_angstrom2": 61.6, "formula": "Ga62Ge19N63Y20", "electron_barrier_eV": 0.79, "hole_barrier_eV": 2.36, "interface_energy_J_per_m2": 1.34, "rough_electron_barrier_at_the_opposite_face_eV": 1.1, "depth_of_the_deepest_atom_whose_bonding_differs_from_the_bulks_angstrom": 5.2, "k_mesh": [6, 2, 1], "largest_force_eV_per_angstrom": 0.095, "relaxation_settled": true, "thickest_mixed_layer_angstrom": 0.0, "contact_atoms": 39, "contact_atoms_over_3.6_angstrom_from_the_semiconductors": 25, "structure_from_the_learned_potential": {"lattice_angstrom": [[4.783, 2.761, 0.0], [-7.971, 8.284, 0.0], [-2.99, 4.242, 37.884]], "species": ["Y", "Y", "Ge", "Ge", "Ge", "Ge", "Y", "Y", "Y", "Ge", "Ge", "Y", "N", "N", "Ga", "Ga", "Ga", "Ga", "N", "Ga", "N", "N", "Ga", "N", "N", "Ga", "N", "N", "Ga", "Ga", "Ga", "Ga", "N", "Ga", "Ga", "N", "N", "N", "N", "Ga", "Ga", "Ga", "Ga", "Ga", "Ga", "Ga", "N", "N", "N", "N", "N", "N", "N", "Ga", "Ga", "Ga", "Ga", "Ga", "Ga", "Ga", "N", "N", "N", "N", "N", "N", "N", "Ga", "Ga", "Ga", "Ga", "Ga", "Ga", "Ga", "N", "N", "N", "N", "N", "N", "N", "Ga", "Ga", "Ga", "Ga", "Ga", "Ga", "Ga", "N", "N", "N", "N", "N", "N", "N", "Ga", "Ga", "Ga", "Ga", "Ga", "Ga", "Ga", "N", "N", "N", "N", "N", "N", "N", "Ga", "Ga", "Ga", "Ga", "Ga", "Ga", "Ga", "N", "N", "N", "N", "N", "N", "N", "Ga", "Ga", "Ga", "Ga", "Ga", "Ga", "Ga", "N", "N", "N", "N", "N", "N", "N", "Y", "Ge", "Y", "Y", "Y", "Ge", "Ge", "Ge", "Ge", "Y", "Y", "Y", "Y", "Ge", "Ge", "Ge", "Ge", "Y", "Y", "Y", "Y", "Ge", "Ge", "Ge", "Ge", "Y", "Y"], "cartesian_positions_angstrom": [[-0.735, 7.163, -16.14], [3.27, 3.02, -16.173], [0.577, 2.161, -16.108], [-3.472, 6.374, -15.96], [-5.136, 6.66, -14.029], [-1.323, 2.77, -13.401], [0.806, 4.597, -13.914], [-3.138, 8.654, -13.676], [1.237, 1.035, -13.454], [3.246, 2.992, -13.256], [-0.788, 6.87, -13.2], [-3.197, 5.272, -11.466], [-3.268, 8.919, -11.319], [1.47, 0.774, -11.156], [-1.615, 7.987, -10.988], [1.591, 2.708, -10.922], [-1.604, 2.567, -10.794], [-4.894, 8.134, -10.614], [-0.002, 3.513, -10.145], [-3.375, 10.844, -11.091], [-3.195, 3.455, -10.12], [-4.914, 6.21, -10.368], [-0.047, 5.398, -10.736], [3.194, 3.461, -10.082], [-1.651, 6.276, -10.092], [-4.861, 6.29, -8.395], [-4.828, 8.275, -8.689], [-7.966, 8.195, -7.445], [-3.222, 3.604, -8.177], [3.196, 3.584, -8.132], [-1.662, 6.354, -8.169], [-0.011, 3.588, -8.149], [-0.039, 5.439, -7.52], [-6.307, 9.065, -7.808], [-3.397, 9.027, -7.65], [-1.615, 2.678, -7.517], [1.594, 2.666, -7.486], [-3.288, 5.477, -7.548], [-1.644, 8.231, -7.52], [-4.753, 8.311, -5.528], [-3.214, 5.518, -5.563], [-1.545, 8.268, -5.514], [-1.61, 2.756, -5.54], [-0.013, 5.506, -5.544], [-0.005, 0.008, -5.438], [1.58, 2.768, -5.495], [-6.378, 9.215, -4.863], [-4.771, 6.458, -4.885], [-3.133, 9.212, -4.848], [-3.203, 3.675, -4.907], [-1.606, 6.426, -4.908], [3.174, 3.681, -4.884], [-0.017, 3.672, -4.893], [-6.377, 9.204, -2.917], [-4.783, 6.443, -2.917], [-3.188, 9.204, -2.917], [-3.188, 3.682, -2.917], [-1.594, 6.443, -2.917], [3.188, 3.682, -2.917], [0.0, 3.682, -2.917], [-4.783, 8.284, -2.277], [-3.188, 5.522, -2.277], [-1.594, 8.284, -2.277], [-1.594, 2.761, -2.277], [0.0, 5.522, -2.277], [0.0, 0.0, -2.277], [1.594, 2.761, -2.277], [-4.783, 8.284, -0.32], [-3.188, 5.522, -0.32], [-1.594, 8.284, -0.32], [-1.594, 2.761, -0.32], [0.0, 5.522, -0.32], [0.0, 0.0, -0.32], [1.594, 2.761, -0.32], [-6.377, 9.204, 0.32], [-4.783, 6.443, 0.32], [-3.188, 9.204, 0.32], [-3.188, 3.682, 0.32], [-1.594, 6.443, 0.32], [3.188, 3.682, 0.32], [0.0, 3.682, 0.32], [-6.377, 9.204, 2.277], [-4.783, 6.443, 2.277], [-3.188, 9.204, 2.277], [-3.188, 3.682, 2.277], [-1.594, 6.443, 2.277], [3.188, 3.682, 2.277], [0.0, 3.682, 2.277], [-4.783, 8.284, 2.917], [-3.188, 5.522, 2.917], [-1.594, 8.284, 2.917], [-1.594, 2.761, 2.917], [0.0, 5.522, 2.917], [0.0, 0.0, 2.917], [1.594, 2.761, 2.917], [-4.782, 8.283, 4.858], [-3.182, 5.52, 4.867], [-1.59, 8.286, 4.853], [-1.598, 2.766, 4.865], [0.006, 5.526, 4.87], [-0.006, 0.005, 4.864], [1.592, 2.769, 4.862], [-6.376, 9.207, 5.497], [-4.781, 6.44, 5.509], [-3.184, 9.2, 5.501], [-3.187, 3.685, 5.533], [-1.591, 6.453, 5.513], [3.183, 3.688, 5.517], [-0.006, 3.682, 5.517], [1.592, 0.931, 7.428], [-3.176, 9.192, 7.431], [-4.77, 6.436, 7.443], [-1.58, 6.467, 7.449], [-0.028, 3.669, 7.461], [3.165, 3.704, 7.465], [-3.175, 3.685, 7.489], [-3.193, 11.034, 8.042], [-4.784, 8.276, 8.069], [-0.014, 5.519, 8.098], [1.574, 2.758, 8.103], [-3.163, 5.553, 8.106], [-1.578, 8.304, 8.15], [-1.602, 2.762, 8.166], [-3.226, 10.994, 9.939], [-4.785, 8.261, 9.98], [-0.001, 5.479, 10.014], [1.562, 2.783, 10.039], [-3.084, 5.573, 10.031], [-1.571, 8.373, 10.095], [-1.635, 2.768, 10.17], [-6.408, 9.157, 10.61], [-3.253, 3.746, 10.66], [3.188, 3.635, 10.674], [-3.251, 9.191, 10.746], [-0.006, 3.688, 10.797], [-4.672, 6.446, 10.847], [-1.55, 6.537, 10.873], [0.141, 7.184, 12.344], [-6.201, 9.202, 12.559], [-3.516, 7.747, 12.646], [3.805, 2.915, 12.724], [0.27, 3.562, 13.1], [-6.324, 6.882, 13.543], [-2.37, 2.7, 13.614], [0.576, 5.864, 15.222], [-3.31, 10.01, 15.356], [-2.092, 5.013, 15.492], [-6.013, 9.178, 15.523], [3.215, 4.236, 16.152], [-0.732, 8.404, 16.058], [-3.444, 7.575, 16.195], [0.511, 3.399, 16.287], [-5.19, 8.064, 18.182], [-1.238, 3.911, 18.125], [0.851, 5.831, 18.282], [-3.108, 9.979, 18.339], [1.345, 2.285, 18.938], [-2.606, 6.463, 18.875], [-5.302, 5.617, 19.034], [-1.354, 1.434, 19.106], [-2.273, 8.897, 21.018], [1.668, 4.715, 20.99], [-1.025, 3.873, 21.125], [-4.961, 8.036, 21.228]]}, "structure_relaxed_in_r2scan": {"lattice_angstrom": [[4.783, 2.761, 0.0], [-7.971, 8.284, 0.0], [-3.053, 4.277, 37.892]], "species": ["Y", "Y", "Ge", "Ge", "Ge", "Ge", "Y", "Y", "Y", "Ge", "Ge", "Y", "N", "N", "Ga", "Ga", "Ga", "Ga", "N", "Ga", "N", "N", "Ga", "N", "N", "Ga", "N", "N", "Ga", "Ga", "Ga", "Ga", "N", "Ga", "Ga", "N", "N", "N", "N", "Ga", "Ga", "Ga", "Ga", "Ga", "Ga", "Ga", "N", "N", "N", "N", "N", "N", "N", "Ga", "Ga", "Ga", "Ga", "Ga", "Ga", "Ga", "N", "N", "N", "N", "N", "N", "N", "Ga", "Ga", "Ga", "Ga", "Ga", "Ga", "Ga", "N", "N", "N", "N", "N", "N", "N", "Ga", "Ga", "Ga", "Ga", "Ga", "Ga", "Ga", "N", "N", "N", "N", "N", "N", "N", "Ga", "Ga", "Ga", "Ga", "Ga", "Ga", "Ga", "N", "N", "N", "N", "N", "N", "N", "Ga", "Ga", "Ga", "Ga", "Ga", "Ga", "Ga", "N", "N", "N", "N", "N", "N", "N", "Ga", "Ga", "Ga", "Ga", "Ga", "Ga", "Ga", "N", "N", "N", "N", "N", "N", "N", "Y", "Ge", "Y", "Y", "Y", "Ge", "Ge", "Ge", "Ge", "Y", "Y", "Y", "Y", "Ge", "Ge", "Ge", "Ge", "Y", "Y", "Y", "Y", "Ge", "Ge", "Ge", "Ge", "Y", "Y"], "cartesian_positions_angstrom": [[-0.721, 7.134, -16.178], [3.27, 2.978, -16.2], [0.568, 2.171, -16.105], [-3.448, 6.371, -15.956], [-5.107, 6.662, -14.093], [-1.319, 2.768, -13.343], [0.813, 4.568, -13.927], [-3.097, 8.637, -13.712], [1.284, 1.032, -13.475], [3.299, 3.005, -13.295], [-0.751, 6.872, -13.256], [-3.137, 5.239, -11.496], [-3.21, 8.912, -11.364], [1.506, 0.748, -11.194], [-1.565, 7.948, -11.048], [1.62, 2.645, -10.848], [-1.575, 2.54, -10.776], [-4.838, 8.103, -10.67], [0.036, 3.475, -10.114], [-3.347, 10.826, -11.115], [-3.163, 3.434, -10.118], [-4.866, 6.172, -10.411], [-0.004, 5.354, -10.778], [3.231, 3.431, -10.073], [-1.611, 6.249, -10.116], [-4.808, 6.295, -8.449], [-4.749, 8.279, -8.768], [-7.907, 8.196, -7.434], [-3.19, 3.597, -8.188], [3.247, 3.578, -8.122], [-1.622, 6.343, -8.199], [0.041, 3.568, -8.14], [-0.007, 5.434, -7.516], [-6.14, 9.007, -7.668], [-3.329, 9.05, -7.749], [-1.578, 2.678, -7.505], [1.644, 2.656, -7.457], [-3.254, 5.474, -7.552], [-1.6, 8.226, -7.536], [-4.774, 8.322, -5.552], [-3.211, 5.527, -5.572], [-1.547, 8.269, -5.525], [-1.602, 2.755, -5.538], [-0.004, 5.509, -5.553], [-0.0, -0.004, -5.44], [1.585, 2.768, -5.486], [-6.401, 9.227, -4.822], [-4.773, 6.457, -4.877], [-3.135, 9.203, -4.839], [-3.195, 3.682, -4.898], [-1.597, 6.426, -4.902], [3.18, 3.683, -4.87], [-0.014, 3.681, -4.88], [-6.377, 9.204, -2.917], [-4.783, 6.443, -2.917], [-3.188, 9.204, -2.917], [-3.188, 3.682, -2.917], [-1.594, 6.443, -2.917], [3.188, 3.682, -2.917], [0.0, 3.682, -2.917], [-4.783, 8.284, -2.277], [-3.188, 5.522, -2.277], [-1.594, 8.284, -2.277], [-1.594, 2.761, -2.277], [0.0, 5.522, -2.277], [0.0, 0.0, -2.277], [1.594, 2.761, -2.277], [-4.783, 8.284, -0.32], [-3.188, 5.522, -0.32], [-1.594, 8.284, -0.32], [-1.594, 2.761, -0.32], [0.0, 5.522, -0.32], [0.0, 0.0, -0.32], [1.594, 2.761, -0.32], [-6.377, 9.204, 0.32], [-4.783, 6.443, 0.32], [-3.188, 9.204, 0.32], [-3.188, 3.682, 0.32], [-1.594, 6.443, 0.32], [3.188, 3.682, 0.32], [0.0, 3.682, 0.32], [-6.377, 9.204, 2.277], [-4.783, 6.443, 2.277], [-3.188, 9.204, 2.277], [-3.188, 3.682, 2.277], [-1.594, 6.443, 2.277], [3.188, 3.682, 2.277], [0.0, 3.682, 2.277], [-4.783, 8.284, 2.917], [-3.188, 5.522, 2.917], [-1.594, 8.284, 2.917], [-1.594, 2.761, 2.917], [0.0, 5.522, 2.917], [0.0, 0.0, 2.917], [1.594, 2.761, 2.917], [-4.782, 8.281, 4.864], [-3.182, 5.518, 4.872], [-1.59, 8.283, 4.859], [-1.599, 2.763, 4.872], [0.005, 5.524, 4.876], [-0.006, 0.002, 4.87], [1.591, 2.766, 4.869], [-6.376, 9.205, 5.493], [-4.78, 6.438, 5.499], [-3.184, 9.198, 5.497], [-3.188, 3.683, 5.528], [-1.59, 6.45, 5.505], [3.183, 3.685, 5.513], [-0.006, 3.681, 5.509], [1.59, 0.924, 7.436], [-3.176, 9.19, 7.441], [-4.77, 6.434, 7.445], [-1.581, 6.463, 7.453], [-0.026, 3.666, 7.464], [3.169, 3.697, 7.473], [-3.176, 3.683, 7.498], [-3.192, 11.032, 8.042], [-4.784, 8.273, 8.056], [-0.013, 5.514, 8.085], [1.577, 2.753, 8.089], [-3.164, 5.551, 8.09], [-1.574, 8.3, 8.131], [-1.601, 2.758, 8.149], [-3.224, 10.986, 9.96], [-4.778, 8.254, 9.985], [-0.004, 5.477, 10.021], [1.56, 2.775, 10.045], [-3.088, 5.57, 10.04], [-1.571, 8.357, 10.103], [-1.639, 2.765, 10.173], [-6.402, 9.149, 10.603], [-3.256, 3.742, 10.638], [3.185, 3.635, 10.666], [-3.246, 9.18, 10.716], [-0.007, 3.677, 10.782], [-4.674, 6.443, 10.829], [-1.546, 6.522, 10.848], [0.136, 7.178, 12.374], [-6.19, 9.23, 12.564], [-3.547, 7.758, 12.696], [3.784, 2.956, 12.751], [0.277, 3.57, 13.108], [-6.361, 6.902, 13.532], [-2.406, 2.783, 13.594], [0.575, 5.913, 15.224], [-3.32, 10.05, 15.359], [-2.089, 5.044, 15.518], [-6.024, 9.239, 15.509], [3.196, 4.27, 16.135], [-0.718, 8.452, 16.024], [-3.442, 7.611, 16.129], [0.507, 3.41, 16.258], [-5.203, 8.099, 18.182], [-1.275, 3.946, 18.124], [0.824, 5.847, 18.267], [-3.122, 10.0, 18.338], [1.31, 2.312, 18.922], [-2.646, 6.498, 18.874], [-5.312, 5.622, 18.978], [-1.386, 1.437, 19.094], [-2.319, 8.92, 21.019], [1.61, 4.73, 20.989], [-1.093, 3.905, 21.1], [-5.013, 8.046, 21.27]]}}, {"contact_face": "(111)", "contact_strains_percent": [-0.2, -4.8], "area_angstrom2": 61.6, "formula": "Ga61Ge16N62Y20", "electron_barrier_eV": 0.32, "hole_barrier_eV": 2.83, "interface_energy_J_per_m2": 1.52, "rough_electron_barrier_at_the_opposite_face_eV": 0.85, "depth_of_the_deepest_atom_whose_bonding_differs_from_the_bulks_angstrom": 5.2, "k_mesh": [6, 2, 1], "largest_force_eV_per_angstrom": 0.092, "relaxation_settled": true, "thickest_mixed_layer_angstrom": 0.2, "contact_atoms": 36, "contact_atoms_over_3.6_angstrom_from_the_semiconductors": 26, "structure_from_the_learned_potential": {"lattice_angstrom": [[4.783, 2.761, 0.0], [-7.971, 8.284, 0.0], [-0.377, -0.986, 37.697]], "species": ["Y", "Y", "Ge", "Ge", "Ge", "Y", "Ge", "Ge", "Y", "Y", "Ge", "Y", "N", "Ga", "N", "Ga", "Y", "Ga", "N", "N", "Ga", "N", "N", "Ga", "Ga", "N", "Ga", "Ga", "N", "Ga", "N", "N", "Ga", "Ga", "N", "N", "N", "Ga", "Ga", "Ga", "Ga", "Ga", "Ga", "Ga", "Ga", "N", "N", "N", "N", "N", "N", "N", "Ga", "Ga", "Ga", "Ga", "Ga", "Ga", "Ga", "N", "N", "N", "N", "N", "N", "N", "Ga", "Ga", "Ga", "Ga", "Ga", "Ga", "Ga", "N", "N", "N", "N", "N", "N", "N", "Ga", "Ga", "Ga", "Ga", "Ga", "Ga", "Ga", "N", "N", "N", "N", "N", "N", "N", "Ga", "Ga", "Ga", "Ga", "Ga", "Ga", "Ga", "N", "N", "N", "N", "N", "N", "N", "Ga", "Ga", "Ga", "Ga", "Ga", "Ga", "Ga", "N", "N", "N", "N", "N", "N", "N", "Ga", "Ga", "Ga", "Ga", "Ga", "Ga", "Ga", "N", "N", "N", "N", "N", "N", "N", "Y", "Y", "Y", "Ge", "Ge", "Y", "Y", "Y", "Y", "Ge", "Ge", "Ge", "Ge", "Y", "Y", "Y", "Y", "Ge", "Ge", "Ge", "Ge", "Y", "Y"], "cartesian_positions_angstrom": [[-2.949, 8.487, -16.412], [-1.378, 2.991, -16.312], [-2.717, 5.597, -16.314], [3.618, 2.82, -16.2], [-3.569, 3.959, -14.117], [1.533, 3.793, -14.105], [-5.02, 9.639, -14.112], [-2.77, 8.825, -13.605], [-4.864, 6.702, -13.664], [-1.573, 6.109, -13.715], [-1.2, 3.081, -13.317], [-0.128, -0.134, -11.433], [-1.832, 6.33, -11.46], [-1.892, 8.209, -11.239], [-4.99, 6.454, -11.285], [-1.628, 2.541, -10.852], [-0.004, 5.117, -11.13], [-3.355, 5.499, -10.656], [-3.157, 3.551, -10.34], [3.051, 3.482, -10.164], [-5.078, 8.252, -10.481], [-3.299, 9.0, -10.149], [-0.012, 3.208, -10.022], [1.55, 2.477, -10.98], [-3.249, 3.607, -8.37], [-3.266, 5.584, -8.741], [-3.159, 9.123, -8.182], [3.136, 3.587, -8.203], [-0.048, 5.465, -7.569], [-0.032, 3.531, -8.13], [-4.745, 8.209, -7.45], [1.584, 2.636, -7.505], [-1.816, 6.284, -7.671], [-4.666, 6.308, -7.696], [-0.016, -0.069, -7.553], [-1.585, 8.214, -7.446], [-1.704, 2.713, -7.539], [-6.364, 9.072, -8.189], [-4.79, 8.301, -5.474], [-3.161, 5.546, -5.54], [-1.609, 8.292, -5.437], [-1.622, 2.754, -5.558], [0.044, 5.508, -5.524], [-0.013, -0.001, -5.553], [1.593, 2.735, -5.537], [-6.397, 9.192, -4.887], [-4.788, 6.457, -4.858], [-3.201, 9.217, -4.879], [-3.179, 3.692, -4.884], [-1.542, 6.448, -4.85], [3.18, 3.674, -4.908], [-0.007, 3.663, -4.918], [-6.377, 9.204, -2.917], [-4.783, 6.443, -2.917], [-3.188, 9.204, -2.917], [-3.188, 3.682, -2.917], [-1.594, 6.443, -2.917], [3.188, 3.682, -2.917], [0.0, 3.682, -2.917], [-4.783, 8.284, -2.277], [-3.188, 5.522, -2.277], [-1.594, 8.284, -2.277], [-1.594, 2.761, -2.277], [0.0, 5.522, -2.277], [0.0, 0.0, -2.277], [1.594, 2.761, -2.277], [-4.783, 8.284, -0.32], [-3.188, 5.522, -0.32], [-1.594, 8.284, -0.32], [-1.594, 2.761, -0.32], [0.0, 5.522, -0.32], [0.0, 0.0, -0.32], [1.594, 2.761, -0.32], [-6.377, 9.204, 0.32], [-4.783, 6.443, 0.32], [-3.188, 9.204, 0.32], [-3.188, 3.682, 0.32], [-1.594, 6.443, 0.32], [3.188, 3.682, 0.32], [0.0, 3.682, 0.32], [-6.377, 9.204, 2.277], [-4.783, 6.443, 2.277], [-3.188, 9.204, 2.277], [-3.188, 3.682, 2.277], [-1.594, 6.443, 2.277], [3.188, 3.682, 2.277], [0.0, 3.682, 2.277], [-4.783, 8.284, 2.917], [-3.188, 5.522, 2.917], [-1.594, 8.284, 2.917], [-1.594, 2.761, 2.917], [0.0, 5.522, 2.917], [0.0, 0.0, 2.917], [1.594, 2.761, 2.917], [-4.782, 8.289, 4.862], [-3.188, 5.527, 4.858], [-1.592, 8.289, 4.86], [-1.594, 2.764, 4.859], [-0.001, 5.523, 4.858], [0.002, 0.001, 4.862], [1.596, 2.764, 4.86], [-6.377, 9.208, 5.515], [-4.78, 6.446, 5.52], [-3.187, 9.202, 5.52], [-3.193, 3.686, 5.511], [-1.595, 6.447, 5.514], [3.191, 3.685, 5.509], [-0.001, 3.683, 5.512], [-3.196, 3.686, 7.441], [-1.59, 6.454, 7.445], [3.195, 3.686, 7.444], [-0.002, 3.674, 7.447], [-4.773, 6.455, 7.454], [1.586, 0.93, 7.451], [-3.188, 9.201, 7.458], [-1.611, 2.77, 8.093], [1.603, 2.775, 8.102], [-3.189, 11.036, 8.101], [-0.013, 5.519, 8.102], [-3.174, 5.53, 8.117], [-1.576, 8.288, 8.119], [-4.796, 8.289, 8.117], [-1.682, 2.791, 10.018], [-0.031, 5.437, 10.013], [1.682, 2.82, 10.034], [-3.155, 5.484, 10.032], [-3.186, 10.978, 10.034], [-1.516, 8.346, 10.037], [-4.874, 8.352, 10.043], [-0.017, 3.642, 10.742], [-3.188, 9.15, 10.731], [-3.27, 3.672, 10.745], [3.253, 3.725, 10.752], [1.539, 0.969, 10.759], [-4.715, 6.442, 10.805], [-1.564, 6.493, 10.876], [-0.006, 1.893, 12.156], [-3.244, 7.453, 12.22], [0.187, 6.746, 12.59], [-1.896, 7.597, 14.779], [-0.348, 2.002, 14.995], [-1.667, 4.621, 15.132], [-3.268, 10.109, 15.202], [1.741, 4.018, 15.661], [-4.583, 6.772, 15.715], [-5.999, 9.368, 15.759], [0.452, 6.634, 15.684], [-0.477, 5.026, 17.759], [-6.856, 7.794, 17.831], [-0.243, 2.125, 17.921], [-1.82, 7.646, 17.827], [-3.19, 4.376, 18.451], [-4.78, 9.894, 18.526], [1.85, 4.235, 18.654], [-4.523, 6.989, 18.658], [0.958, 2.623, 20.615], [-0.619, 8.186, 20.592], [-6.758, 8.02, 20.83], [-0.363, 5.266, 20.701]]}, "structure_relaxed_in_r2scan": {"lattice_angstrom": [[4.783, 2.761, 0.0], [-7.971, 8.284, 0.0], [-0.342, -0.848, 37.718]], "species": ["Y", "Y", "Ge", "Ge", "Ge", "Y", "Ge", "Ge", "Y", "Y", "Ge", "Y", "N", "Ga", "N", "Ga", "Y", "Ga", "N", "N", "Ga", "N", "N", "Ga", "Ga", "N", "Ga", "Ga", "N", "Ga", "N", "N", "Ga", "Ga", "N", "N", "N", "Ga", "Ga", "Ga", "Ga", "Ga", "Ga", "Ga", "Ga", "N", "N", "N", "N", "N", "N", "N", "Ga", "Ga", "Ga", "Ga", "Ga", "Ga", "Ga", "N", "N", "N", "N", "N", "N", "N", "Ga", "Ga", "Ga", "Ga", "Ga", "Ga", "Ga", "N", "N", "N", "N", "N", "N", "N", "Ga", "Ga", "Ga", "Ga", "Ga", "Ga", "Ga", "N", "N", "N", "N", "N", "N", "N", "Ga", "Ga", "Ga", "Ga", "Ga", "Ga", "Ga", "N", "N", "N", "N", "N", "N", "N", "Ga", "Ga", "Ga", "Ga", "Ga", "Ga", "Ga", "N", "N", "N", "N", "N", "N", "N", "Ga", "Ga", "Ga", "Ga", "Ga", "Ga", "Ga", "N", "N", "N", "N", "N", "N", "N", "Y", "Y", "Y", "Ge", "Ge", "Y", "Y", "Y", "Y", "Ge", "Ge", "Ge", "Ge", "Y", "Y", "Y", "Y", "Ge", "Ge", "Ge", "Ge", "Y", "Y"], "cartesian_positions_angstrom": [[-3.0, 8.334, -16.431], [-1.475, 2.842, -16.331], [-2.774, 5.476, -16.342], [3.537, 2.693, -16.211], [-3.703, 3.8, -14.097], [1.398, 3.603, -14.155], [-5.094, 9.514, -14.18], [-2.854, 8.701, -13.641], [-4.95, 6.588, -13.681], [-1.696, 5.97, -13.714], [-1.365, 2.952, -13.348], [-0.288, -0.204, -11.613], [-1.827, 6.288, -11.414], [-1.967, 8.172, -11.25], [-5.051, 6.407, -11.274], [-1.644, 2.516, -10.88], [0.011, 5.091, -11.187], [-3.39, 5.466, -10.676], [-3.175, 3.517, -10.334], [3.053, 3.463, -10.158], [-5.149, 8.228, -10.502], [-3.359, 8.989, -10.164], [-0.018, 3.19, -10.035], [1.541, 2.435, -10.941], [-3.256, 3.613, -8.39], [-3.279, 5.596, -8.766], [-3.175, 9.131, -8.218], [3.142, 3.594, -8.222], [-0.057, 5.464, -7.563], [-0.036, 3.533, -8.149], [-4.737, 8.211, -7.418], [1.584, 2.645, -7.5], [-1.83, 6.284, -7.698], [-4.661, 6.309, -7.708], [-0.018, -0.07, -7.539], [-1.59, 8.219, -7.457], [-1.705, 2.714, -7.539], [-6.348, 9.064, -8.164], [-4.787, 8.296, -5.467], [-3.161, 5.552, -5.554], [-1.609, 8.285, -5.45], [-1.629, 2.755, -5.566], [0.031, 5.512, -5.534], [-0.013, -0.006, -5.557], [1.59, 2.736, -5.541], [-6.398, 9.194, -4.874], [-4.801, 6.459, -4.836], [-3.196, 9.217, -4.863], [-3.184, 3.687, -4.873], [-1.54, 6.454, -4.825], [3.18, 3.673, -4.896], [-0.01, 3.666, -4.907], [-6.377, 9.204, -2.917], [-4.783, 6.443, -2.917], [-3.188, 9.204, -2.917], [-3.188, 3.682, -2.917], [-1.594, 6.443, -2.917], [3.188, 3.682, -2.917], [0.0, 3.682, -2.917], [-4.783, 8.284, -2.277], [-3.188, 5.522, -2.277], [-1.594, 8.284, -2.277], [-1.594, 2.761, -2.277], [0.0, 5.522, -2.277], [0.0, 0.0, -2.277], [1.594, 2.761, -2.277], [-4.783, 8.284, -0.32], [-3.188, 5.522, -0.32], [-1.594, 8.284, -0.32], [-1.594, 2.761, -0.32], [0.0, 5.522, -0.32], [0.0, 0.0, -0.32], [1.594, 2.761, -0.32], [-6.377, 9.204, 0.32], [-4.783, 6.443, 0.32], [-3.188, 9.204, 0.32], [-3.188, 3.682, 0.32], [-1.594, 6.443, 0.32], [3.188, 3.682, 0.32], [0.0, 3.682, 0.32], [-6.377, 9.204, 2.277], [-4.783, 6.443, 2.277], [-3.188, 9.204, 2.277], [-3.188, 3.682, 2.277], [-1.594, 6.443, 2.277], [3.188, 3.682, 2.277], [0.0, 3.682, 2.277], [-4.783, 8.284, 2.917], [-3.188, 5.522, 2.917], [-1.594, 8.284, 2.917], [-1.594, 2.761, 2.917], [0.0, 5.522, 2.917], [0.0, 0.0, 2.917], [1.594, 2.761, 2.917], [-4.782, 8.284, 4.869], [-3.189, 5.524, 4.866], [-1.592, 8.284, 4.868], [-1.595, 2.762, 4.867], [-0.002, 5.521, 4.866], [0.002, -0.003, 4.868], [1.595, 2.761, 4.867], [-6.377, 9.205, 5.506], [-4.78, 6.443, 5.513], [-3.186, 9.199, 5.511], [-3.194, 3.683, 5.507], [-1.594, 6.444, 5.508], [3.191, 3.682, 5.501], [-0.001, 3.681, 5.507], [-3.2, 3.683, 7.455], [-1.591, 6.448, 7.455], [3.196, 3.682, 7.45], [-0.004, 3.675, 7.459], [-4.774, 6.448, 7.466], [1.588, 0.924, 7.459], [-3.186, 9.193, 7.464], [-1.609, 2.766, 8.081], [1.604, 2.77, 8.085], [-3.187, 11.031, 8.084], [-0.014, 5.516, 8.1], [-3.173, 5.525, 8.105], [-1.577, 8.283, 8.106], [-4.793, 8.286, 8.101], [-1.674, 2.787, 10.028], [-0.032, 5.451, 10.042], [1.676, 2.815, 10.035], [-3.157, 5.485, 10.052], [-3.186, 10.964, 10.038], [-1.524, 8.327, 10.056], [-4.861, 8.335, 10.052], [-0.014, 3.634, 10.717], [-3.188, 9.144, 10.725], [-3.259, 3.669, 10.73], [3.252, 3.714, 10.724], [1.54, 0.96, 10.724], [-4.722, 6.45, 10.768], [-1.57, 6.489, 10.848], [0.009, 1.876, 12.17], [-3.264, 7.428, 12.268], [0.223, 6.716, 12.656], [-1.885, 7.607, 14.744], [-0.36, 1.99, 14.979], [-1.66, 4.642, 15.051], [-3.266, 10.094, 15.218], [1.75, 4.006, 15.738], [-4.597, 6.779, 15.69], [-5.993, 9.374, 15.7], [0.504, 6.617, 15.698], [-0.511, 5.029, 17.707], [-6.886, 7.78, 17.83], [-0.246, 2.113, 17.914], [-1.838, 7.659, 17.812], [-3.214, 4.365, 18.46], [-4.816, 9.888, 18.524], [1.867, 4.231, 18.667], [-4.545, 6.994, 18.649], [0.886, 2.587, 20.628], [-0.659, 8.171, 20.604], [-6.772, 7.999, 20.816], [-0.399, 5.252, 20.682]]}}, {"contact_face": "(001)", "contact_strains_percent": [0.8, -5.0], "area_angstrom2": 44.0, "formula": "Ga44Ge14N46Y18", "electron_barrier_eV": -0.01, "hole_barrier_eV": 3.16, "interface_energy_J_per_m2": 1.28, "rough_electron_barrier_at_the_opposite_face_eV": 1.9, "depth_of_the_deepest_atom_whose_bonding_differs_from_the_bulks_angstrom": 5.2, "k_mesh": [6, 4, 1], "largest_force_eV_per_angstrom": 0.112, "relaxation_settled": true, "thickest_mixed_layer_angstrom": 1.6, "contact_atoms": 32, "contact_atoms_over_3.6_angstrom_from_the_semiconductors": 22, "structure_from_the_learned_potential": {"lattice_angstrom": [[4.783, 2.761, 0.0], [-6.377, 5.523, 0.0], [0.432, -2.59, 41.607]], "species": ["Y", "Ge", "Y", "Ge", "Ge", "Ge", "Y", "Y", "Y", "Ga", "N", "N", "N", "Ga", "Ga", "N", "Ga", "N", "Ga", "N", "Ga", "N", "N", "Ga", "N", "Ga", "Ga", "N", "Ga", "Ga", "Ga", "Ga", "Ga", "N", "N", "N", "N", "N", "Ga", "Ga", "Ga", "Ga", "Ga", "N", "N", "N", "N", "N", "Ga", "Ga", "Ga", "Ga", "Ga", "N", "N", "N", "N", "N", "Ga", "Ga", "Ga", "Ga", "Ga", "N", "N", "N", "N", "N", "Ga", "Ga", "Ga", "Ga", "Ga", "N", "N", "N", "N", "N", "Ga", "Ga", "Ga", "Ga", "Ga", "N", "N", "N", "N", "N", "Ga", "Ga", "Ga", "Ga", "Ga", "N", "N", "N", "N", "N", "Y", "Y", "Y", "N", "Ge", "Ge", "Y", "Y", "Y", "Y", "Ge", "Ge", "Ge", "Ge", "Y", "Y", "Y", "Y", "Ge", "Ge", "Ge", "Ge", "Y", "Y"], "cartesian_positions_angstrom": [[-1.622, 4.652, -16.095], [1.382, 5.15, -16.005], [1.51, 1.905, -15.952], [4.494, 2.348, -15.82], [-3.014, 6.228, -14.109], [0.507, 3.881, -14.075], [-0.045, 6.723, -13.683], [-1.478, 1.937, -13.609], [2.128, 2.276, -11.847], [-2.403, 5.251, -11.614], [-2.442, 3.32, -11.668], [4.151, 3.6, -11.77], [-0.75, 6.239, -11.506], [0.767, 5.355, -10.749], [-0.954, 8.01, -10.782], [-3.878, 6.041, -10.554], [-0.941, 2.486, -10.721], [0.749, 3.467, -10.619], [-4.166, 6.182, -8.583], [5.242, 2.427, -8.858], [0.626, 3.388, -8.659], [-1.094, 2.384, -8.815], [0.556, 5.352, -8.525], [-1.104, 6.174, -8.212], [2.007, 2.477, -7.688], [3.859, 3.406, -7.854], [-2.51, 3.239, -7.783], [-2.712, 5.302, -7.598], [-3.14, 5.524, -5.596], [-1.659, 2.712, -5.584], [0.014, 5.502, -5.2], [-0.034, 0.112, -5.614], [1.669, 2.701, -5.651], [-4.74, 6.422, -4.934], [-3.21, 3.727, -4.838], [-1.581, 6.471, -4.928], [3.139, 3.684, -4.817], [0.021, 3.631, -4.984], [-4.783, 6.443, -2.917], [-3.188, 3.682, -2.917], [-1.594, 6.443, -2.917], [3.188, 3.682, -2.917], [0.0, 3.682, -2.917], [-3.188, 5.522, -2.277], [-1.594, 2.761, -2.277], [0.0, 5.522, -2.277], [0.0, 0.0, -2.277], [1.594, 2.761, -2.277], [-3.188, 5.522, -0.32], [-1.594, 2.761, -0.32], [0.0, 5.522, -0.32], [0.0, 0.0, -0.32], [1.594, 2.761, -0.32], [-4.783, 6.443, 0.32], [-3.188, 3.682, 0.32], [-1.594, 6.443, 0.32], [3.188, 3.682, 0.32], [0.0, 3.682, 0.32], [-4.783, 6.443, 2.277], [-3.188, 3.682, 2.277], [-1.594, 6.443, 2.277], [3.188, 3.682, 2.277], [0.0, 3.682, 2.277], [-3.188, 5.522, 2.917], [-1.594, 2.761, 2.917], [0.0, 5.522, 2.917], [0.0, 0.0, 2.917], [1.594, 2.761, 2.917], [-3.189, 5.524, 4.861], [-1.592, 2.765, 4.86], [0.001, 5.528, 4.859], [-0.001, 0.001, 4.861], [1.596, 2.765, 4.861], [-4.785, 6.444, 5.512], [-3.186, 3.682, 5.515], [-1.594, 6.442, 5.516], [3.188, 3.687, 5.514], [0.001, 3.689, 5.513], [0.011, 3.701, 7.444], [-3.178, 3.684, 7.448], [-4.799, 6.435, 7.446], [3.189, 3.69, 7.449], [-1.6, 6.441, 7.451], [1.592, 2.762, 8.094], [-3.2, 5.515, 8.103], [-1.574, 2.778, 8.115], [-1.613, 8.275, 8.102], [0.011, 5.541, 8.128], [1.602, 2.712, 10.007], [-1.479, 2.808, 10.031], [-3.258, 5.528, 10.022], [-0.005, 5.597, 10.05], [-1.666, 8.238, 10.034], [1.527, 0.894, 10.691], [3.175, 3.709, 10.752], [-1.643, 6.411, 10.751], [0.064, 3.746, 10.825], [-3.102, 3.679, 10.864], [1.707, 4.556, 12.253], [-1.949, 5.082, 12.614], [0.806, 0.848, 12.86], [-3.685, 5.752, 13.837], [0.025, 6.788, 14.413], [-1.36, 1.945, 14.63], [-2.829, 7.128, 15.366], [0.502, 4.168, 15.598], [-1.281, 1.961, 17.581], [-4.5, 4.714, 17.484], [1.702, 2.35, 17.552], [-1.538, 5.16, 17.481], [0.691, 1.038, 19.534], [-2.537, 3.828, 19.478], [-2.654, 7.027, 19.558], [0.494, 4.295, 19.526], [-1.254, 2.05, 21.558], [-4.426, 4.782, 21.564], [1.791, 2.499, 21.588], [-1.412, 5.246, 21.61], [0.752, 1.122, 23.531], [-2.461, 3.912, 23.591], [-2.605, 7.091, 23.589], [0.549, 4.359, 23.583]]}, "structure_relaxed_in_r2scan": {"lattice_angstrom": [[4.783, 2.761, 0.0], [-6.377, 5.523, 0.0], [0.609, -2.694, 41.539]], "species": ["Y", "Ge", "Y", "Ge", "Ge", "Ge", "Y", "Y", "Y", "Ga", "N", "N", "N", "Ga", "Ga", "N", "Ga", "N", "Ga", "N", "Ga", "N", "N", "Ga", "N", "Ga", "Ga", "N", "Ga", "Ga", "Ga", "Ga", "Ga", "N", "N", "N", "N", "N", "Ga", "Ga", "Ga", "Ga", "Ga", "N", "N", "N", "N", "N", "Ga", "Ga", "Ga", "Ga", "Ga", "N", "N", "N", "N", "N", "Ga", "Ga", "Ga", "Ga", "Ga", "N", "N", "N", "N", "N", "Ga", "Ga", "Ga", "Ga", "Ga", "N", "N", "N", "N", "N", "Ga", "Ga", "Ga", "Ga", "Ga", "N", "N", "N", "N", "N", "Ga", "Ga", "Ga", "Ga", "Ga", "N", "N", "N", "N", "N", "Y", "Y", "Y", "N", "Ge", "Ge", "Y", "Y", "Y", "Y", "Ge", "Ge", "Ge", "Ge", "Y", "Y", "Y", "Y", "Ge", "Ge", "Ge", "Ge", "Y", "Y"], "cartesian_positions_angstrom": [[-1.768, 4.857, -16.044], [1.278, 5.345, -15.935], [1.384, 2.125, -15.93], [4.349, 2.579, -15.828], [-3.165, 6.435, -14.084], [0.434, 4.106, -13.962], [-0.25, 7.002, -13.772], [-1.493, 2.066, -13.566], [2.093, 2.438, -11.685], [-2.47, 5.4, -11.644], [-2.378, 3.473, -11.734], [4.129, 3.748, -11.7], [-0.803, 6.375, -11.59], [0.744, 5.31, -11.395], [-0.962, 8.091, -10.759], [-3.914, 6.152, -10.52], [-0.986, 2.631, -10.637], [0.689, 3.701, -10.427], [-4.263, 6.249, -8.517], [5.185, 2.461, -8.867], [0.496, 3.564, -8.457], [-1.183, 2.462, -8.754], [0.348, 5.339, -7.568], [-1.223, 6.282, -8.035], [1.944, 2.545, -7.663], [3.797, 3.446, -7.818], [-2.549, 3.324, -7.631], [-2.836, 5.341, -7.566], [-3.14, 5.5, -5.527], [-1.606, 2.738, -5.505], [0.066, 5.449, -5.501], [-0.029, 0.063, -5.588], [1.657, 2.694, -5.599], [-4.745, 6.41, -4.903], [-3.216, 3.699, -4.812], [-1.546, 6.43, -4.923], [3.152, 3.668, -4.804], [0.049, 3.619, -4.894], [-4.783, 6.443, -2.917], [-3.188, 3.682, -2.917], [-1.594, 6.443, -2.917], [3.188, 3.682, -2.917], [0.0, 3.682, -2.917], [-3.188, 5.522, -2.277], [-1.594, 2.761, -2.277], [0.0, 5.522, -2.277], [0.0, 0.0, -2.277], [1.594, 2.761, -2.277], [-3.188, 5.522, -0.32], [-1.594, 2.761, -0.32], [0.0, 5.522, -0.32], [0.0, 0.0, -0.32], [1.594, 2.761, -0.32], [-4.783, 6.443, 0.32], [-3.188, 3.682, 0.32], [-1.594, 6.443, 0.32], [3.188, 3.682, 0.32], [0.0, 3.682, 0.32], [-4.783, 6.443, 2.277], [-3.188, 3.682, 2.277], [-1.594, 6.443, 2.277], [3.188, 3.682, 2.277], [0.0, 3.682, 2.277], [-3.188, 5.522, 2.917], [-1.594, 2.761, 2.917], [0.0, 5.522, 2.917], [0.0, 0.0, 2.917], [1.594, 2.761, 2.917], [-3.192, 5.516, 4.861], [-1.595, 2.756, 4.859], [-0.003, 5.52, 4.859], [-0.005, -0.007, 4.861], [1.592, 2.756, 4.862], [-4.789, 6.434, 5.511], [-3.189, 3.674, 5.511], [-1.598, 6.434, 5.516], [3.186, 3.679, 5.514], [-0.002, 3.681, 5.511], [0.004, 3.685, 7.449], [-3.184, 3.67, 7.45], [-4.806, 6.418, 7.453], [3.187, 3.673, 7.458], [-1.606, 6.43, 7.46], [1.587, 2.746, 8.082], [-3.206, 5.5, 8.1], [-1.583, 2.762, 8.107], [-1.617, 8.26, 8.112], [0.007, 5.526, 8.115], [1.593, 2.694, 10.009], [-1.5, 2.782, 10.042], [-3.262, 5.506, 10.035], [-0.013, 5.569, 10.056], [-1.666, 8.217, 10.072], [1.526, 0.879, 10.696], [3.161, 3.687, 10.738], [-1.648, 6.378, 10.741], [0.052, 3.722, 10.787], [-3.116, 3.659, 10.849], [1.684, 4.513, 12.28], [-1.974, 5.058, 12.644], [0.825, 0.918, 12.907], [-3.68, 5.758, 13.891], [0.051, 6.815, 14.361], [-1.364, 1.973, 14.585], [-2.819, 7.207, 15.373], [0.509, 4.227, 15.591], [-1.275, 2.017, 17.572], [-4.477, 4.771, 17.458], [1.707, 2.402, 17.529], [-1.526, 5.195, 17.468], [0.694, 1.102, 19.51], [-2.532, 3.888, 19.461], [-2.638, 7.073, 19.507], [0.513, 4.332, 19.511], [-1.215, 2.127, 21.524], [-4.4, 4.877, 21.541], [1.85, 2.585, 21.563], [-1.356, 5.339, 21.582], [0.743, 1.172, 23.51], [-2.465, 3.948, 23.519], [-2.587, 7.156, 23.565], [0.569, 4.411, 23.553]]}}], "notes_on_the_results": {"notes": ["at electron barriers under 0.29 eV the Fermi level is inside r²SCAN's own conduction band, whose electrons may hold the barrier up", "in 1 of its 4 cells the two crystals have mixed, so the interface isn't abrupt: the barrier there is that of the mixed layer found, and not of the contact's own crystal and face, and the interface energy includes the heat of that reaction, as far as this thin cell and short search let it go", "the search could add or remove atoms at the chemical potentials given, as if from a reservoir, and the interface energy includes what that gained; had the two crystals been their only source, with pure elements left over, the same cells would give 1.98 J/m², or less if those elements reacted in turn"]}, "run_times": ["structure search with the learned potential PET-MAD, 4 runs (122 to 186 atoms): 559 to 812 s each on 16 vCPUs (AMD EPYC, Intel Xeon).", "r²SCAN relaxation in our DFT code, 4 runs (122 to 186 atoms): 377 to 1,234 s each on 16 vCPUs (AMD EPYC, Intel Xeon).", "r²SCAN single point in our DFT code (186 atoms): 3,837 s on 16 vCPUs (Intel Xeon).", "r²SCAN single point in our DFT code, 3 runs (122 to 164 atoms): 167 to 253 s each on 16 vCPUs (AMD EPYC)."]}